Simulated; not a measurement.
{"formula": "Zr3Ti2Ga3", "space_group": "P6_3/mcm", "property": "Raman spectrum", "method": {"name": "harmonic modes at Γ, from force constants by displacements in r²SCAN", "program": "The DFT code, with our own scripts for the modes and their symmetries", "known_error": "In our tests on 8 metals, half of 23 measured Raman lines were met within 2.1%, but three were 13 to 15% off."}, "notes": ["The lines' areas aren't calculated.", "Scattering by magnons is left out.", "The k-points can move a metal's low modes far: in our tests a denser mesh raised one by half in one metal, and made a large imaginary one real in another.", "The remaining notes are on the crystal's structure and ground state.", "r²SCAN can give a metal moments that are too large, or that the real one lacks, and can choose the wrong order."], "caution": "Some of these results are doubtful; see the notes after them.", "values": {"lines_allowed_by_symmetry": 10, "strongest_line_cm-1": null, "strongest_line_percent_of_area": null, "strongest_line_efficiency_1e-9_per_cm_per_sr": null, "total_efficiency_1e-9_per_cm_per_sr": null, "lines": [{"frequency_cm-1": 67, "symmetry": "E1g", "kinetic_energy_and_motion": "Ga 55%, Zr 32%"}, {"frequency_cm-1": 102, "symmetry": "E2g", "kinetic_energy_and_motion": "Zr 74%, Ga 25%"}, {"frequency_cm-1": 138, "symmetry": "E1g", "kinetic_energy_and_motion": "Zr 67%, Ga 19%"}, {"frequency_cm-1": 144, "symmetry": "E2g", "kinetic_energy_and_motion": "Zr 59%, Ga 22%, Ti 19%"}, {"frequency_cm-1": 146, "symmetry": "A1g", "kinetic_energy_and_motion": "Zr 57%, Ga 43%"}, {"frequency_cm-1": 166, "symmetry": "E2g", "kinetic_energy_and_motion": "Ga 67%, Ti 20%"}, {"frequency_cm-1": 214, "symmetry": "E2g", "kinetic_energy_and_motion": "Ga 35%, Ti 34%, Zr 32%"}, {"frequency_cm-1": 221, "symmetry": "A1g", "kinetic_energy_and_motion": "Ga 57%, Zr 43%"}, {"frequency_cm-1": 226, "symmetry": "E1g", "kinetic_energy_and_motion": "Ti 73%, Ga 26%"}, {"frequency_cm-1": 238, "symmetry": "E2g", "kinetic_energy_and_motion": "Ga 50%, Ti 27%, Zr 23%"}], "optical_modes_by_where_symmetry_allows_them": {"Raman": "2A1g + 3E1g + 5E2g", "infrared": "2A2u + 4E1u", "neither Raman nor infrared": "3A2g + B1g + 3B1u + 2B2g + 2B2u + 3E2u"}}, "structure": {"cell": {"a": 7.928, "c": 5.491}, "sites": [["Zr", "6g", 0.2443, 0, 0.25], ["Ti", "4d", "1/3", "2/3", 0], ["Ga", "6g", 0.5999, 0, 0.25]], "relaxed_in": "r²SCAN", "starting_structure": "a measured one from the Crystallography Open Database"}, "ground_state": {"method": "r²SCAN", "program": "dft", "energy_above_hull_meV_per_atom": 0, "magnetic_order": "ferromagnetic", "kind_of_order_is_decided_in_this_method": false}, "notes_on_the_results": {"notes": ["In r²SCAN the crystal has no gap, so any laser would be in resonance.", "A separate calculation of its harmonic spectrum, by frozen waves, found no imaginary mode at its own wavevectors.", "The remaining notes are on the crystal's structure and ground state.", "The magnetic order is undecided, since the lowest states are too close to rank with confidence."]}, "run_times": {"this_property": ["r²SCAN finite-difference Γ-point phonons with their ground state (16 atoms, 441 k-points, spin-polarised): 13 min on 16 vCPUs (AMD EPYC)."]}}